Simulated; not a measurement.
{"series": "Fluorite oxides with 2 In on cation sites and 2 Ta on cation sites, in a cell of 32 formula units, stress-free", "what_changes": "the host", "about": "These values are gathered from the members' own records, and the series may have further members that aren't given here. A pair of members is compared in the methods that have both. The methods disagree on it if two put it in opposite orders, each by more than any stated margin, and it's otherwise too close to tell if one is within that margin. Signs are counted likewise. A percentage is null where the mean size is within the margin. Agreement between methods doesn't show that they're right.", "quantities": [{"quantity": "the monoclinic (P2₁/c) phase's energy over the polar phase's, in meV per formula unit", "methods_and_checks": ["DFT, from structures that the learned potential PET-MAD proposed. Each semilocal functional has its own relaxations, and any other method is a single point on those of r²SCAN+rVV10. The nearest checks against measurements follow, for r²SCAN+rVV10. The tetragonal phase's energy over the monoclinic's at 0 K, against the heats of that change in hot HfO2 and ZrO2: 28% too high on 2 values (mark 30%); the change is 98% off. This missed our marks. Whether the dopants with which one lab found a high remanent polarisation (Y, La, Sr, Ba, Nd, Sm and Er) favour polar over monoclinic HfO2, at 6.25%, more than those with a low one (Al, Ga, In, Mg, Co and Ni): 42 of 42 pairs go the right way. This met our marks. The order within either group wasn't tested. Which way HfO2's phases move with more Y, Sr, Ba, Mg or Ce, against experiment: 5 of 6 go the right way. This met our marks. The wrong one is Mg's."], "members": [{"member": "Hf0.5Zr0.5O2", "r²SCAN+rVV10": -32.2, "r²SCAN": -48.8, "PBEsol": -49.1, "LDA": -36.9, "HSE06": -59.0}, {"member": "HfO2", "r²SCAN+rVV10": -37.2, "r²SCAN": -54.3, "PBEsol": -53.1, "LDA": -41.9, "HSE06": -62.5}, {"member": "ZrO2", "r²SCAN+rVV10": -28.1, "r²SCAN": -43.9, "PBEsol": -45.7, "LDA": -32.8, "HSE06": -55.4}], "agreement": {"margin": 2.0, "all methods": {"on_each_member's_sign": {"agree": 3, "disagree": 0}, "on_each_pair's_order": {"agree": 3, "disagree": 0}}, "r²SCAN against r²SCAN+rVV10": {"on_each_member's_sign": {"agree": 3, "disagree": 0}, "on_each_pair's_order": {"agree": 3, "disagree": 0}, "mean_difference": -16.5, "mean_absolute_difference_as_percent_of_the_mean_size": 50.8, "mean_absolute_difference_in_changes_between_members_as_percent_of_their_mean_size": 14.3}, "PBEsol against r²SCAN+rVV10": {"on_each_member's_sign": {"agree": 3, "disagree": 0}, "on_each_pair's_order": {"agree": 3, "disagree": 0}, "mean_difference": -16.8, "mean_absolute_difference_as_percent_of_the_mean_size": 51.7, "mean_absolute_difference_in_changes_between_members_as_percent_of_their_mean_size": 18.7}, "LDA against r²SCAN+rVV10": {"on_each_member's_sign": {"agree": 3, "disagree": 0}, "on_each_pair's_order": {"agree": 3, "disagree": 0}, "mean_difference": -4.7, "mean_absolute_difference_as_percent_of_the_mean_size": 14.5, "mean_absolute_difference_in_changes_between_members_as_percent_of_their_mean_size": 0.0}, "HSE06 against r²SCAN+rVV10": {"on_each_member's_sign": {"agree": 3, "disagree": 0}, "on_each_pair's_order": {"agree": 3, "disagree": 0}, "mean_difference": -26.5, "mean_absolute_difference_as_percent_of_the_mean_size": 81.4, "mean_absolute_difference_in_changes_between_members_as_percent_of_their_mean_size": 22.0}}}, {"quantity": "the tetragonal (P4₂/nmc) phase's energy over the polar phase's, in meV per formula unit", "methods_and_checks": ["DFT, from structures that the learned potential PET-MAD proposed. Each semilocal functional has its own relaxations, and any other method is a single point on those of r²SCAN+rVV10. The nearest checks against measurements follow, for r²SCAN+rVV10. The tetragonal phase's energy over the monoclinic's at 0 K, against the heats of that change in hot HfO2 and ZrO2: 28% too high on 2 values (mark 30%); the change is 98% off. This missed our marks. Whether the dopants with which one lab found a high remanent polarisation (Y, La, Sr, Ba, Nd, Sm and Er) favour polar over monoclinic HfO2, at 6.25%, more than those with a low one (Al, Ga, In, Mg, Co and Ni): 42 of 42 pairs go the right way. This met our marks. The order within either group wasn't tested. Which way HfO2's phases move with more Y, Sr, Ba, Mg or Ce, against experiment: 5 of 6 go the right way. This met our marks. The wrong one is Mg's."], "members": [{"member": "Hf0.5Zr0.5O2", "r²SCAN+rVV10": 52.9, "r²SCAN": 52.8, "PBEsol": 49.5, "LDA": 43.7, "HSE06": 51.1}, {"member": "HfO2", "r²SCAN+rVV10": 73.6, "r²SCAN": 70.9, "HSE06": 66.1}, {"member": "ZrO2", "r²SCAN+rVV10": 32.4, "r²SCAN": 33.5, "PBEsol": 31.6, "LDA": 21.9, "HSE06": 34.7}]}, {"quantity": "the polar phase's gap, in eV", "methods_and_checks": ["DFT, from structures that the learned potential PET-MAD proposed. Each semilocal functional has its own relaxations, and any other method is a single point on those of r²SCAN+rVV10. The gap counts a defect's level. The nearest checks against measurements follow. The HSE06 gap, against a film of Hf0.5Zr0.5O2: 6% too high on 1 value (mark 10%). This met our marks."], "members": [{"member": "Hf0.5Zr0.5O2", "r²SCAN+rVV10": 4.21, "r²SCAN": 4.21, "PBEsol": 3.7, "LDA": 3.7, "HSE06": 5.35}, {"member": "HfO2", "r²SCAN+rVV10": 4.24, "r²SCAN": 4.24, "PBEsol": 3.73, "LDA": 3.73, "HSE06": 5.4}, {"member": "ZrO2", "r²SCAN+rVV10": 4.17, "r²SCAN": 4.18, "PBEsol": 3.66, "LDA": 3.66, "HSE06": 5.29}], "agreement": {"margin": 0.03, "all methods": {"on_each_member's_sign": {"agree": 3, "disagree": 0}, "on_each_pair's_order": {"agree": 1, "disagree": 0, "too_close_to_tell": 2}}, "r²SCAN against r²SCAN+rVV10": {"on_each_member's_sign": {"agree": 3, "disagree": 0}, "on_each_pair's_order": {"agree": 1, "disagree": 0, "too_close_to_tell": 2}, "mean_difference": 0.00333, "mean_absolute_difference_as_percent_of_the_mean_size": 0.1, "mean_absolute_difference_in_changes_between_members_as_percent_of_their_mean_size": 14.3}, "PBEsol against r²SCAN+rVV10": {"on_each_member's_sign": {"agree": 3, "disagree": 0}, "on_each_pair's_order": {"agree": 2, "disagree": 0, "too_close_to_tell": 1}, "mean_difference": -0.51, "mean_absolute_difference_as_percent_of_the_mean_size": 12.1, "mean_absolute_difference_in_changes_between_members_as_percent_of_their_mean_size": 0.0}, "LDA against r²SCAN+rVV10": {"on_each_member's_sign": {"agree": 3, "disagree": 0}, "on_each_pair's_order": {"agree": 2, "disagree": 0, "too_close_to_tell": 1}, "mean_difference": -0.51, "mean_absolute_difference_as_percent_of_the_mean_size": 12.1, "mean_absolute_difference_in_changes_between_members_as_percent_of_their_mean_size": 0.0}, "HSE06 against r²SCAN+rVV10": {"on_each_member's_sign": {"agree": 3, "disagree": 0}, "on_each_pair's_order": {"agree": 2, "disagree": 0, "too_close_to_tell": 1}, "mean_difference": 1.14, "mean_absolute_difference_as_percent_of_the_mean_size": 27.1, "mean_absolute_difference_in_changes_between_members_as_percent_of_their_mean_size": 57.1}}}, {"quantity": "the barrier to uniform reversal by the tetragonal structure, in meV per formula unit", "methods_and_checks": ["DFT, from structures that the learned potential PET-MAD proposed. Each semilocal functional has its own relaxations, and any other method is a single point on those of r²SCAN+rVV10. A barrier is its top over the starting state, so it leaves out the larger climb from any lower structure on the way. Barriers have no measured values. The nearest checks against measurements follow, for r²SCAN+rVV10. The steepest slope of a uniform reversal's energy against its polarisation, on the route where it's least, against the coercive fields along c of (111) HfO2 films with Ce, Y or Zr: 7.7 times as large on 5 values (mark 50%). This missed our marks. Films switch by nuclei and moving walls."], "members": [{"member": "Hf0.5Zr0.5O2", "r²SCAN+rVV10": 59.9, "r²SCAN": 57.8, "PBEsol": 56.4, "LDA": 56.3, "HSE06": 56.3}, {"member": "HfO2", "r²SCAN+rVV10": 81.6, "r²SCAN": 79.5, "PBEsol": 75.8, "LDA": 75.8, "HSE06": 75.5}, {"member": "ZrO2", "r²SCAN+rVV10": 42.7, "r²SCAN": 40.8, "PBEsol": 41.7, "LDA": 40.0, "HSE06": 41.2}], "agreement": {"margin": 2.0, "all methods": {"on_each_member's_sign": {"agree": 3, "disagree": 0}, "on_each_pair's_order": {"agree": 3, "disagree": 0}}, "r²SCAN against r²SCAN+rVV10": {"on_each_member's_sign": {"agree": 3, "disagree": 0}, "on_each_pair's_order": {"agree": 3, "disagree": 0}, "mean_difference": -2.03, "mean_absolute_difference_as_percent_of_the_mean_size": 3.3, "mean_absolute_difference_in_changes_between_members_as_percent_of_their_mean_size": 0.5}, "PBEsol against r²SCAN+rVV10": {"on_each_member's_sign": {"agree": 3, "disagree": 0}, "on_each_pair's_order": {"agree": 3, "disagree": 0}, "mean_difference": -3.43, "mean_absolute_difference_as_percent_of_the_mean_size": 5.6, "mean_absolute_difference_in_changes_between_members_as_percent_of_their_mean_size": 12.3}, "LDA against r²SCAN+rVV10": {"on_each_member's_sign": {"agree": 3, "disagree": 0}, "on_each_pair's_order": {"agree": 3, "disagree": 0}, "mean_difference": -4.03, "mean_absolute_difference_as_percent_of_the_mean_size": 6.6, "mean_absolute_difference_in_changes_between_members_as_percent_of_their_mean_size": 8.0}, "HSE06 against r²SCAN+rVV10": {"on_each_member's_sign": {"agree": 3, "disagree": 0}, "on_each_pair's_order": {"agree": 3, "disagree": 0}, "mean_difference": -3.73, "mean_absolute_difference_as_percent_of_the_mean_size": 6.1, "mean_absolute_difference_in_changes_between_members_as_percent_of_their_mean_size": 11.8}}}, {"quantity": "the barrier to uniform reversal across the cation planes, in meV per formula unit", "methods_and_checks": ["DFT, from structures that the learned potential PET-MAD proposed. Each semilocal functional has its own relaxations, and any other method is a single point on those of r²SCAN+rVV10. A barrier is its top over the starting state, so it leaves out the larger climb from any lower structure on the way. Barriers have no measured values. The nearest checks against measurements follow, for r²SCAN+rVV10. The steepest slope of a uniform reversal's energy against its polarisation, on the route where it's least, against the coercive fields along c of (111) HfO2 films with Ce, Y or Zr: 7.7 times as large on 5 values (mark 50%). This missed our marks. Films switch by nuclei and moving walls."], "members": [{"member": "Hf0.5Zr0.5O2", "r²SCAN+rVV10": 144.2, "r²SCAN": 156.9, "PBEsol": 146.8, "LDA": 143.6, "HSE06": 175.2}, {"member": "HfO2", "r²SCAN+rVV10": 161.5, "r²SCAN": 174.5, "PBEsol": 163.2, "LDA": 160.0, "HSE06": 191.2}, {"member": "ZrO2", "r²SCAN+rVV10": 126.8, "r²SCAN": 139.3, "PBEsol": 131.8, "LDA": 128.4, "HSE06": 159.8}], "agreement": {"margin": 2.0, "all methods": {"on_each_member's_sign": {"agree": 3, "disagree": 0}, "on_each_pair's_order": {"agree": 3, "disagree": 0}}, "r²SCAN against r²SCAN+rVV10": {"on_each_member's_sign": {"agree": 3, "disagree": 0}, "on_each_pair's_order": {"agree": 3, "disagree": 0}, "mean_difference": 12.7, "mean_absolute_difference_as_percent_of_the_mean_size": 8.8, "mean_absolute_difference_in_changes_between_members_as_percent_of_their_mean_size": 1.4}, "PBEsol against r²SCAN+rVV10": {"on_each_member's_sign": {"agree": 3, "disagree": 0}, "on_each_pair's_order": {"agree": 3, "disagree": 0}, "mean_difference": 3.1, "mean_absolute_difference_as_percent_of_the_mean_size": 2.2, "mean_absolute_difference_in_changes_between_members_as_percent_of_their_mean_size": 9.5}, "LDA against r²SCAN+rVV10": {"on_each_member's_sign": {"agree": 3, "disagree": 0}, "on_each_pair's_order": {"agree": 3, "disagree": 0}, "mean_difference": -0.167, "mean_absolute_difference_as_percent_of_the_mean_size": 0.9, "mean_absolute_difference_in_changes_between_members_as_percent_of_their_mean_size": 8.9}, "HSE06 against r²SCAN+rVV10": {"on_each_member's_sign": {"agree": 3, "disagree": 0}, "on_each_pair's_order": {"agree": 3, "disagree": 0}, "mean_difference": 31.2, "mean_absolute_difference_as_percent_of_the_mean_size": 21.7, "mean_absolute_difference_in_changes_between_members_as_percent_of_their_mean_size": 9.5}}}, {"quantity": "the barrier on the lowest free path found, in meV per formula unit", "methods_and_checks": ["DFT, from structures that the learned potential PET-MAD proposed. Each semilocal functional has its own relaxations, and any other method is a single point on those of r²SCAN+rVV10. A barrier is its top over the starting state, so it leaves out the larger climb from any lower structure on the way. On a free path the rows of atoms needn't reverse in step, so its barrier depends on the cell's size. The main method is r²SCAN+rVV10. The other methods have only the saddle that is highest in the main one. Barriers have no measured values. The nearest checks against measurements follow, for r²SCAN+rVV10. The steepest slope of a uniform reversal's energy against its polarisation, on the route where it's least, against the coercive fields along c of (111) HfO2 films with Ce, Y or Zr: 7.7 times as large on 5 values (mark 50%). This missed our marks. Films switch by nuclei and moving walls."], "members": [{"member": "Hf0.5Zr0.5O2", "note": "Its own record lists a doubt. In r²SCAN no saddle was found near the free path's top, so it has no value there.", "r²SCAN+rVV10": 50.7, "PBEsol": 49.6, "LDA": 48.2}, {"member": "HfO2", "r²SCAN+rVV10": 57.8, "PBEsol": 57.0, "LDA": 56.5}, {"member": "ZrO2", "r²SCAN+rVV10": 38.8, "r²SCAN": 36.8, "PBEsol": 37.9, "LDA": 35.2, "HSE06": 37.1}]}, {"quantity": "the polarisation that reverses by the tetragonal structure, in μC/cm²", "methods_and_checks": ["DFT, from structures that the learned potential PET-MAD proposed. Each semilocal functional has its own relaxations, and any other method is a single point on those of r²SCAN+rVV10. The nearest checks against measurements follow, for r²SCAN+rVV10. The polarisation by the tetragonal route, against spontaneous ones inferred from Y-doped HfO2 films: 12% off on 3 values (mark 20%). This met our marks. That polarisation, against √3 times the remanent one of (111) HfO2 films with Ce, Y or Zr: 2.1 times as large on 5 values (mark 20%); the changes are 46% off; 2 of 2 go the right way. This missed our marks. A remanent value counts only the part of a film that is polar and switches."], "members": [{"member": "Hf0.5Zr0.5O2", "r²SCAN+rVV10": 53.5, "r²SCAN": 51.4, "PBEsol": 54.0, "LDA": 56.3}, {"member": "HfO2", "r²SCAN+rVV10": 53.8, "r²SCAN": 51.7, "PBEsol": 54.0, "LDA": 56.6}, {"member": "ZrO2", "r²SCAN+rVV10": 53.4, "r²SCAN": 51.1, "PBEsol": 54.0, "LDA": 56.2}], "agreement": {"margin": 0.3, "all methods": {"on_each_member's_sign": {"agree": 3, "disagree": 0}, "on_each_pair's_order": {"agree": 0, "disagree": 0, "too_close_to_tell": 3}}, "r²SCAN against r²SCAN+rVV10": {"on_each_member's_sign": {"agree": 3, "disagree": 0}, "on_each_pair's_order": {"agree": 1, "disagree": 0, "too_close_to_tell": 2}, "mean_difference": -2.17, "mean_absolute_difference_as_percent_of_the_mean_size": 4.0, "mean_absolute_difference_in_changes_between_members_as_percent_of_their_mean_size": null}, "PBEsol against r²SCAN+rVV10": {"on_each_member's_sign": {"agree": 3, "disagree": 0}, "on_each_pair's_order": {"agree": 0, "disagree": 0, "too_close_to_tell": 3}, "mean_difference": 0.433, "mean_absolute_difference_as_percent_of_the_mean_size": 0.8, "mean_absolute_difference_in_changes_between_members_as_percent_of_their_mean_size": null}, "LDA against r²SCAN+rVV10": {"on_each_member's_sign": {"agree": 3, "disagree": 0}, "on_each_pair's_order": {"agree": 1, "disagree": 0, "too_close_to_tell": 2}, "mean_difference": 2.8, "mean_absolute_difference_as_percent_of_the_mean_size": 5.2, "mean_absolute_difference_in_changes_between_members_as_percent_of_their_mean_size": null}}}, {"quantity": "the polarisation that reverses across the cation planes, in μC/cm²", "methods_and_checks": ["DFT, from structures that the learned potential PET-MAD proposed. Each semilocal functional has its own relaxations, and any other method is a single point on those of r²SCAN+rVV10. The nearest checks against measurements follow, for r²SCAN+rVV10. The polarisation by the tetragonal route, against spontaneous ones inferred from Y-doped HfO2 films: 12% off on 3 values (mark 20%). This met our marks. That polarisation, against √3 times the remanent one of (111) HfO2 films with Ce, Y or Zr: 2.1 times as large on 5 values (mark 20%); the changes are 46% off; 2 of 2 go the right way. This missed our marks. A remanent value counts only the part of a film that is polar and switches."], "members": [{"member": "Hf0.5Zr0.5O2", "r²SCAN": 69.2, "PBEsol": 67.4, "LDA": 67.1}, {"member": "HfO2", "r²SCAN+rVV10": 68.3, "r²SCAN": 69.8, "PBEsol": 68.1}, {"member": "ZrO2", "r²SCAN+rVV10": 67.0, "r²SCAN": 68.7, "PBEsol": 66.9, "LDA": 66.5}]}]}